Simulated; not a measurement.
{"formula": "K3Bi3SnS8", "space_group": "R-3m", "property": "spin–orbit splittings at the band edges", "method": {"name": "r²SCAN with spin–orbit coupling", "program": "dft", "known_error": "In our tests on 11 semiconductors with no atom heavier than tellurium, r²SCAN's split-off energies were typically 5% under the measured ones (in Carrier and Wei, arXiv:cond-mat/0403409), while its gaps are usually too narrow, and its spin splittings have had only one test against measurement (Sakano et al., arXiv:1205.3005)."}, "notes": ["The bands, and so the gap, were made self-consistent with spin–orbit coupling, with no atom moved.", "The crystal has an inversion, which with time reversal keeps every level twofold, so no band's spins are split.", "Coordinates of k are in the reciprocal axes of the conventional cell."], "caution": "The crystal's structure or ground state is in some doubt; see the notes after the results.", "structure": {"cell": {"a": 8.027, "c": 22.472}, "sites": [["K", "9d", 0.5, 0, 0.5], ["Bi", "9e", 0.5, 0, 0], ["Sn", "3a", 0, 0, 0], ["S", "6c", 0, 0, 0.262], ["S", "18h", 0.1532, 0.8468, 0.0663]], "relaxed_in": "r²SCAN+rVV10", "starting_structure": "a calculated one from the Alexandria database"}, "values": {"r²SCAN_gap_without_the_coupling_eV": 1.44, "r²SCAN_gap_with_the_coupling_eV": 1.42, "valence_top_at": "near k = (0.27, 0.27, 0)", "conduction_bottom_at": "Γ", "valence_spin_splitting_meV": 0, "valence_spin_splitting_coefficient_α_eV_Å": 0, "conduction_spin_splitting_meV": 0, "conduction_spin_splitting_coefficient_α_eV_Å": 0}, "ground_state": {"method": "r²SCAN+rVV10", "program": "dft", "energy_above_hull_meV_per_atom": 12, "magnetic_order": "none"}, "notes_on_the_results": {"notes": ["Without the coupling, neither edge is a threefold level that lies clear of the other bands, so no split-off energy is given.", "The remaining notes are on the crystal's structure and ground state.", "Spin–orbit coupling narrows the gap in r²SCAN+rVV10 little, if at all. In our tests on such compounds of Pb, Bi or Po, that gap was typically 20 to 30% narrower than HSE06's, which may itself be too wide."]}, "run_times": {"this_property": ["r²SCAN single point, 2 runs (15 atoms): 14 s (25 k-points) and 15 s (100 k-points) on 4 vCPUs (Intel Xeon).", "r²SCAN single point with band energies, 3 runs (15 atoms, 25 k-points): from 12 s (bands at 15 k-points) to 15 s (bands at 26 k-points) on 4 vCPUs (Intel Xeon 6975P-C), summing to 40 s.", "r²SCAN+SOC single point with band energies (15 atoms, 25 k-points, with a search for the band edges over many further k-points): 10 s on 16 vCPUs (Intel Xeon).", "Together these used 7.3 vCPU-minutes."]}}